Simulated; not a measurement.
{"formula": "CrGa2Sb2", "space_group": "Ibam", "property": "altermagnetism and spin splitting", "method": {"name": "r²SCAN", "program": "dft", "known_error": "Its classing of a given order agreed with a second analysis for all 137 antiferromagnets in our tests, so it is as sure as the calculated order and structure."}, "notes": ["The values leave out spin–orbit coupling.", "The remaining notes are on the crystal's structure and ground state.", "r²SCAN puts the magnetic metals Cr, Fe and Co too low in energy beside many of their compounds, so one that has been made can seem unstable, most of all where that element is among its competing phases.", "A non-collinear magnetic order, of which none was calculated, may be lower.", "r²SCAN can give a metal moments that are too large, or that the real one lacks, and can choose the wrong order."], "values": {"is_altermagnet": false, "largest_spin_moment_within_a_sphere_μB": 2.38}, "measured": ["Measured on CrGa2Sb2 (orthorhombic Iba2): ordered moment 1.5 μB (ceramic, for Cr, SQUID magnetometry)."], "structure": {"cell": {"a": 5.974, "b": 11.808, "c": 5.889}, "sites": [["Cr", "4a", 0, 0, 0.25], ["Ga", "8j", 0.2303, 0.371, 0], ["Sb", "8j", 0.2262, 0.6381, 0]], "relaxed_in": "r²SCAN", "starting_structure": "a calculated one from the Open Quantum Materials Database"}, "ground_state": {"method": "r²SCAN", "program": "dft", "energy_above_hull_meV_per_atom": 117, "magnetic_order": "antiferromagnetic"}, "notes_on_the_results": {"notes": ["In the calculated order, spins are parallel out to 5.97 Å, and opposed in all of the Cr–Cr pairs at 6.62 Å and in none at 6.66 Å. The real crystal's pattern can be another.", "It isn't an altermagnet, since a translation takes one spin's atoms to the other's, which makes the two spins' bands the same at every k-point. None of the orders that were searched is one."]}}